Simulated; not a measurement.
{"formula": "Ba5Ga2Al3Sn", "space_group": "P-6m2", "property": "surface energy and work function", "of": {"face": "(0 0 0 1)", "terminations": ["half a plane of Ba, with BaGa at 1.38 Å beneath it as cut", "half a plane of Ba, with BaSn at 2.25 Å beneath it as cut"]}, "method": {"name": "r²SCAN on a slab", "program": "dft", "known_error": "In our r²SCAN tests, work functions were 0.2 eV too low on average and up to 0.7 (37 faces of 16 crystals), and five elements' mean surface energies within 21% of measurement; compounds' are untested."}, "notes": ["The surface stress is rough: in our test on one face of a metal, it went from 0.8 to 1.9 N/m with the mesh and the thickness.", "The cut leaves half of one plane on each side, and a face that ends in a whole plane can have very different values.", "The cut breaks 11.3 Ba–Ba (3.73 to 4.51 Å), 8.0 Ba–Ga (3.61 to 3.71 Å), 8.0 Ba–Sn (3.65 to 4.13 Å) and 4.8 Ba–Al (3.73 Å) bonds per nm², for the two new faces together.", "The slab's two sides differ, so its energy and stress are their means, and any pair of numbers is in the order of the terminations.", "The slab is bare and stoichiometric. A learned potential (PET-OMat) chose its cut and starting positions, from which r²SCAN relaxed it, with its middle held. A reconstruction may have been missed, and no other thickness was tried.", "The values leave out spin–orbit coupling."], "structure": {"cell": {"a": 5.99, "c": 11.192}, "sites": [["Ba", "1a", 0, 0, 0], ["Ba", "2h", "1/3", "2/3", 0.3261], ["Ba", "2i", "2/3", "1/3", 0.2014], ["Ga", "2g", 0, 0, 0.3227], ["Al", "3k", 0.8257, 0.1743, 0.5], ["Sn", "1c", "1/3", "2/3", 0]], "relaxed_in": "r²SCAN", "starting_structure": "a calculated one from the Open Quantum Materials Database", "slab": {"atoms": 22, "thickness_A": 11.2, "surface_cell": {"a": 5.99, "b": 10.37, "gamma": 90.0}}}, "values": {"mean_surface_energy_J_per_m2": 0.52, "work_function_eV": [2.29, 2.1], "mean_tensile_surface_stress_averaged_over_directions_N_per_m": 0.7, "outer_atoms_move_out_from_slab_middle_A": [{"Ba": -0.34}, {"Ba": -0.49}]}, "ground_state": {"method": "r²SCAN", "program": "dft", "energy_above_hull_meV_per_atom": 0, "magnetic_order": "none"}, "notes_on_the_results": {"notes": ["Another cut of this face gives 0.54 J/m², as the mean of its two sides."]}, "run_times": {"this_property": ["The learned potential PET-OMat, first guess at the structure, which DFT may not use (11 atoms): 12 s on 4 vCPUs (AMD EPYC).", "The learned potential PET-OMat, screening and relaxations of candidate slabs, 3 runs (at most 112 atoms): from 72 s (1 face) to 5.3 min (12 faces) on 16 vCPUs (AMD EPYC), summing to 7.8 min.", "r²SCAN relaxation in a fixed cell, 6 runs (cell with vacuum): from 10 s (11 atoms, 49 k-points, 5 steps) to 1.9 min (33 atoms, 21 k-points, 6 steps) on 16 vCPUs (Intel Xeon), summing to 6.8 min.", "r²SCAN single point (11 atoms, 100 k-points, cell with vacuum): 35 s on 4 vCPUs (Intel Xeon).", "r²SCAN single point, 9 runs: from 18 s (11 atoms, 600 k-points) to 2.5 min (33 atoms, 50 k-points, cell with vacuum) on 16 vCPUs (Intel Xeon), summing to 11 min.", "Together these used 7.0 vCPU-hours.", "These runs were for 6 cuts of its faces together."]}}